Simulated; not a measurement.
{"formula": "Ni5Pd3", "space_group": "P4/mmm", "property": "magnetocrystalline anisotropy and orbital moments", "method": {"name": "r²SCAN with spin–orbit coupling, in the projected form, by second variation, summed by tetrahedra", "program": "dft", "known_error": "On 20 ferromagnetic metals in our tests, given their measured structures and orders, it had the measured easy direction for 16 and the anisotropy constant within a factor of two for 10, but another order can reverse its sign. r²SCAN has no unique form for spins that can tilt. On 60 random magnets with small cells, in the DFT code but with smearing, older PAW data and coarser k-meshes, the spin–orbit part in its multicollinear form, which we trust less, differed from the projected form's by a median of 21%, and had the other sign for 6. In the projected form, second variation came within 10% of self-consistent runs for 56 of the 58 of those that had both."}, "notes": ["These values belong to the calculated collinear order, which may well not be the real one, and another order would have others.", "The anisotropy is for 0 K, and includes the dipolar energy. We haven't tested the orbital moments against measurements.", "An element's sites are numbered as they come in the structure.", "The remaining notes are on the crystal's structure and ground state.", "r²SCAN can give a metal moments that are too large, or that the real one lacks, and can choose the wrong order."], "caution": "The crystal's structure or ground state is in some doubt; see the notes after the results.", "structure": {"cell": {"a": 2.633, "c": 14.163}, "sites": [["Ni", "1a", 0, 0, 0], ["Ni", "2g", 0, 0, 0.2229], ["Ni", "2h", 0.5, 0.5, 0.1129], ["Pd", "1b", 0, 0, 0.5], ["Pd", "2h", 0.5, 0.5, 0.3507]], "relaxed_in": "r²SCAN", "starting_structure": "a calculated one from the Alexandria database"}, "values": {"anisotropy_constant_MJ_per_m3": -0.42, "anisotropy_energy_meV_per_magnetic_atom": -0.052, "easy_plane_at_right_angles_to": "c", "direction_is_clear_of_the_k_point_error": true, "field_that_turns_it_out_of_the_plane_T": 2.0, "spin_magnetisation_T": 0.54, "orbital_moments_μB": {"spins along c": {"Ni1": 0.066, "Ni2": 0.057, "Ni3": 0.06, "Pd1": 0.015, "Pd2": 0.021}, "spins along a": {"Ni1": 0.05, "Ni2": 0.068, "Ni3": 0.053, "Pd1": 0.018, "Pd2": 0.025}}}, "ground_state": {"method": "r²SCAN", "program": "dft", "energy_above_hull_meV_per_atom": 48, "magnetic_order": "ferromagnetic", "kind_of_order_is_decided_in_this_method": false}, "notes_on_the_results": {"notes": ["Spin–orbit coupling is added to the collinear state by second variation. In r²SCAN the spin moments within atomic spheres are Ni1 0.77, Ni2 0.91, Ni3 0.88, Pd1 0.14, Pd2 0.24 μB.", "The spins lie in the plane at right angles to c. Along c they cost 0.052 meV per magnetic atom more, so K = −0.42 MJ/m³, to within about 0.05 from the k-points and how they are summed.", "In meV per magnetic atom, the energy along a less that along c is made of −0.040 from spin–orbit coupling in second variation with smearing, −0.007 from removing the smearing and −0.005 from the dipolar fields between the atoms (without a sample's shape). Half the change in each element's spin–orbit energy is Ni −0.011, Pd −0.027. That splits what two elements cause together equally between them, and would add up to the first part if second order were exact.", "Orbital moments are means over a site's atoms, projected on orthogonalised (Löwdin) atomic orbitals, in second variation, and positive where parallel to the atom's spin.", "As a magnet it has no easy axis, and so no magnetic hardness.", "The dipolar part is summed over the spin density of the run without spin–orbit coupling. It leaves out each atom's field on itself, taking an atom to be all the points that lie nearest to it.", "In its projected form, r²SCAN sees the spin density only along the direction that is being tested, so a tilt of the spins away from that direction has no exchange field.", "The finest k-mesh has 10,800 points. The directions' energies are summed on it by tetrahedra, which have no smearing but converge more slowly with the k-mesh. The density, the spin and orbital moments and the elements' shares have a Gaussian smearing of 0.1 eV. The PAW data and the cutoff, of 528 eV, are the defaults of the DFT code.", "The remaining notes are on the crystal's structure and ground state.", "The magnetic order is undecided, since the lowest states are too close to rank with confidence."]}, "run_times": {"this_property": ["r²SCAN single point (8 atoms, 400 k-points, spin-polarised): 24 s on 4 vCPUs (Intel Xeon).", "NumPy and SciPy, dipolar sum over the spin density: 3 s on 4 vCPUs (Intel Xeon).", "r²SCAN single point with force-theorem magnetic anisotropy, continued from the converged state, 2 runs (8 atoms, 400 k-points, spin-polarised): 3.0 min (3,200-point k-mesh for the non-self-consistent bands) and 5.9 min (10,800-point k-mesh for the non-self-consistent bands) on 4 vCPUs (Intel Xeon).", "Together these used 37 vCPU-minutes."]}}